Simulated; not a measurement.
{"formula": "Ni2Al", "space_group": "C2/m", "property": "orbital make-up of the electronic states", "method": {"name": "r²SCAN, with Löwdin's projections of the states", "program": "our DFT code", "known_error": "In our tests on 61 crystals, our DFT code and VASP agreed within 0.05 eV on a centre and 1 point on a share nine times in ten, but another choice of orbitals often changes a share by 10 to 60% of itself, and typically moves a centre by 0.1 eV, or by 0.3 for an early metal's d and 0.7 for a metal's p."}, "notes": ["Our DFT code projects the states on free atoms' orbitals, made orthogonal by Löwdin's method, and our own script averages over energy, so counts and shares are approximate.", "A shell's centre is the mean energy of the middle 80% of its filled states, over all its element's atoms, and its marks are the means around their 10% and 90% points. Its count includes its share of the bonds, so a formally empty shell has one too.", "Energies are from the Fermi level, and states are counted down to −12 eV, or −17 for Al 3p. A shell may have gaps between its marks, so its centre is a mean and needn't be a level. Weight in a distant band can pull a mark far out, and the centre too.", "Densities of states are of both spins, and are converged to about 5%, except beside narrow peaks and in dips. Those at the Fermi level are averaged over about 0.1 eV, so beside a steep edge they take in its tail.", "The rest of the states lies in shells that aren't named, such as most elements' outer s, or in no orbital, as between the atoms. Most metals' empty p shells aren't projected on, so their neighbours' counts and shares take in part of that weight."], "structure": {"cell": {"a": 7.562, "b": 3.681, "c": 4.958, "beta": 102.44}, "sites": [["Ni", "2a", 0, 0, 0], ["Ni", "2c", 0, 0, 0.5], ["Ni", "4i", 0.3278, 0, 0.1779], ["Al", "4i", 0.344, 0, 0.6902]], "relaxed_in": "r²SCAN", "starting_structure": "a calculated one from the Alexandria database"}, "values": {"filled_shells": {"Ni 3d": {"electrons_per_atom": 8.9, "centre_eV": -2.06, "lower_mark_eV": -3.8, "upper_mark_eV": -0.7}, "Al 3p": {"electrons_per_atom": 2.4, "centre_eV": -4.33, "lower_mark_eV": -7.8, "upper_mark_eV": -1.5}}, "states_at_the_fermi_level_per_eV_per_atom": 0.44, "mean_states_per_eV_per_atom_in_ranges_from_the_fermi_level": {"−1.5 to 0 eV": 1.51, "−0.3 to 0 eV": 0.61, "0 to 0.3 eV": 0.39, "0 to 1.5 eV": 0.39}, "shares_at_the_fermi_level_percent": {"Ni 3d": 75, "Al 3p": 15, "the rest": 10}, "states_at_the_fermi_level_per_eV_per_atom_of_its_element": {"Ni 3d": 0.5, "Al 3p": 0.19}}, "ground_state": {"method": "r²SCAN", "program": "our DFT code", "energy_above_hull_meV_per_atom": 15, "magnetic_order": "none"}, "notes_on_the_results": {"notes": ["Within 1.5 eV of the Fermi level the density of states, per eV and atom and averaged over about 0.1 eV, is highest (2.42) at −0.90 eV. Within 1.5 eV of the Fermi level it is lowest (0.29) at the upper end of that range.", "The remaining notes are on the crystal's structure and ground state.", "Another structure of this formula, one built by analogy with a form of Pt₂Al, in space group Pmma, lies 15 meV per atom below the crystal."]}, "run_times": {"this_property": ["Our DFT code, r²SCAN single point with density of states (6 atoms, 968 k-points, 5,600-point k-mesh for the density of states): 27 s on 16 vCPUs (AMD EPYC)."]}}